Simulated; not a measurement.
{"formula": "CrRh2Zn", "space_group": "P4/mmm", "property": "magnetocrystalline anisotropy and orbital moments", "method": {"name": "r²SCAN with spin–orbit coupling, in the projected form, by second variation, summed by tetrahedra", "program": "dft", "known_error": "On 20 ferromagnetic metals in our tests, given their measured structures and orders, it had the measured easy direction for 16 and the anisotropy constant within a factor of two for 10, but another order can reverse its sign. r²SCAN has no unique form for spins that can tilt. On 60 random magnets with small cells, in the DFT code but with smearing, older PAW data and coarser k-meshes, the spin–orbit part in its multicollinear form, which we trust less, differed from the projected form's by a median of 21%, and had the other sign for 6. In the projected form, second variation came within 10% of self-consistent runs for 56 of the 58 of those that had both."}, "notes": ["These values belong to the calculated collinear order, which may well not be the real one, and another order would have others.", "In the calculated order, spins are opposed in half of the Cr–Cr pairs at 3.00 Å and in all at 4.25 Å. The real crystal's pattern can be another.", "The anisotropy is for 0 K, and includes the dipolar energy. We haven't tested the orbital moments against measurements.", "The remaining notes are on the crystal's structure and ground state.", "r²SCAN puts the magnetic metals Cr, Fe and Co too low in energy beside many of their compounds, so one that has been made can seem unstable, most of all where that element is among its competing phases.", "r²SCAN can give a metal moments that are too large, or that the real one lacks, and can choose the wrong order."], "caution": "The crystal's structure or ground state is in some doubt; see the notes after the results.", "structure": {"cell": {"a": 3.003, "c": 5.965}, "sites": [["Cr", "1a", 0, 0, 0], ["Rh", "2h", 0.5, 0.5, 0.2475], ["Zn", "1b", 0, 0, 0.5]], "relaxed_in": "r²SCAN", "starting_structure": "a guess, made by putting other elements into a known structure and scaling its cell"}, "values": {"anisotropy_constant_MJ_per_m3": 0.11, "anisotropy_energy_meV_per_magnetic_atom": 0.036, "easy_axis": "c", "hard_axis": "b", "direction_is_clear_of_the_k_point_error": false, "orbital_moments_μB": {"spins along c": {"Cr": 0.007}, "spins along a": {"Cr": 0.002}}}, "ground_state": {"method": "r²SCAN", "program": "dft", "energy_above_hull_meV_per_atom": 12, "magnetic_order": "antiferromagnetic"}, "notes_on_the_results": {"notes": ["Spin–orbit coupling is added to the collinear state by second variation. In r²SCAN the spin moments within atomic spheres are Cr ±2.65 μB.", "The easiest direction comes out as c. Spins along a cost 0.0359 meV per magnetic atom more, and along b, the hardest, 0.0890. The barrier between the first two is K = 0.107 MJ/m³, to within about 0.059 from the k-points and how they are summed. K is too near its error, so which direction is easier isn't settled. The order has less symmetry than the crystal, and this is for the domain whose spins are reversed by the shortest step along b and kept by that along a.", "In meV per magnetic atom, the energy along a less that along c is made of +0.106 from spin–orbit coupling in second variation with smearing, −0.040 from removing the smearing and −0.030 from the dipolar fields between the atoms (without a sample's shape). Half the change in each element's spin–orbit energy is Cr −0.065, Rh +0.139, Zn +0.000. That splits what two elements cause together equally between them, and would add up to the first part if second order were exact.", "Orbital moments are means over a site's atoms, projected on orthogonalised (Löwdin) atomic orbitals, in second variation, and positive where parallel to the atom's spin.", "The dipolar part is summed over the spin density of the run without spin–orbit coupling. It leaves out each atom's field on itself, taking an atom to be all the points that lie nearest to it.", "In its projected form, r²SCAN sees the spin density only along the direction that is being tested, so a tilt of the spins away from that direction has no exchange field.", "The finest k-mesh has 3,072 points. The directions' energies are summed on it by tetrahedra, which have no smearing but converge more slowly with the k-mesh. The density, the spin and orbital moments and the elements' shares have a Gaussian smearing of 0.1 eV. The PAW data and the cutoff, of 528 eV, are the defaults of the DFT code.", "The remaining notes are on the crystal's structure and ground state.", "The crystal's relaxation moved far from the starting structure.", "The crystal lies 12 meV per atom above another structure of this formula, one built by analogy in space group Fm-3m.", "In its magnetic order, a distortion strains the crystal by up to 1.7%, which is averaged out in the structure that is given."]}, "run_times": {"this_property": ["r²SCAN single point (8 atoms, 384 k-points, spin-polarised): 32 s on 4 vCPUs (Intel Xeon).", "NumPy and SciPy, dipolar sum over the spin density: 6 s on 4 vCPUs (Intel Xeon).", "r²SCAN single point with force-theorem magnetic anisotropy, continued from the converged state (8 atoms, 384 k-points, 3,072-point k-mesh for the non-self-consistent bands, spin-polarised): 5.5 min on 4 vCPUs (Intel Xeon).", "Together these used 25 vCPU-minutes."]}}